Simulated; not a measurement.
{"formula": "YPtZn", "space_group": "Pnma", "property": "surface energy and work function", "of": {"face": "(0 0 1)", "termination": "Zn, with Pt at 0.42 Å beneath it as cut"}, "method": {"name": "r²SCAN on a slab", "program": "dft", "known_error": "In our r²SCAN tests, work functions were 0.2 eV too low on average and up to 0.7 (37 faces of 16 crystals), and five elements' mean surface energies within 21% of measurement; compounds' are untested."}, "notes": ["The surface stress is rough: in our test on one face of a metal, it went from 0.8 to 1.9 N/m with the mesh and the thickness.", "The slab is bare and stoichiometric. A learned potential (PET-OMat) chose its cut and starting positions, from which r²SCAN relaxed it. A reconstruction may have been missed, and no other thickness was tried.", "The values leave out spin–orbit coupling."], "caution": "The crystal's structure or ground state is in some doubt; see the notes after the results.", "values": {"surface_energy_J_per_m2": 1.51, "work_function_eV": 4.11, "tensile_surface_stress_averaged_over_directions_N_per_m": 0.6, "outer_atoms_move_out_from_slab_middle_A": {"Zn": -0.07}}, "structure": {"cell": {"a": 6.934, "b": 4.143, "c": 8.092}, "sites": [["Y", "4c", 0.039, 0.25, 0.1878], ["Pt", "4c", 0.2566, 0.25, 0.8823], ["Zn", "4c", 0.1412, 0.25, 0.5653]], "relaxed_in": "r²SCAN", "starting_structure": "a calculated one from the Materials Cloud three-dimensional crystals database, as copied in the data set Massive Atomic Diversity", "slab": {"atoms": 24, "thickness_A": 16.2, "surface_cell": {"a": 4.14, "b": 6.93, "gamma": 90.0}}}, "ground_state": {"method": "r²SCAN", "program": "dft", "energy_above_hull_meV_per_atom": 0, "magnetic_order": "none"}, "notes_on_the_results": {"notes": ["The cut breaks 13.9 Pt–Zn (2.64 Å), 13.9 Y–Zn (3.14 to 3.44 Å), 7.0 Y–Pt (2.90 Å) and 7.0 Zn–Zn (3.04 Å) bonds per nm², for the two new faces together.", "Another cut of this face gives 1.48 J/m².", "The remaining notes are on the crystal's structure and ground state.", "Learned potentials relaxed some other structures of this formula and put them higher, and DFT didn't calculate them, so one may still be lower."]}, "run_times": {"this_property": ["The learned potential PET-OMat, first guess at the structure, which DFT may not use (12 atoms): 8 s on 4 vCPUs (AMD EPYC).", "The learned potential PET-OMat, screening and relaxations of candidate slabs, 3 runs (at most 112 atoms): from 45 s (1 face) to 3.7 min (13 faces) on 16 vCPUs (AMD EPYC), summing to 5.2 min.", "r²SCAN relaxation in a fixed cell, 4 runs (cell with vacuum): from 28 s (24 atoms, 54 k-points, 4 steps) to 52 s (48 atoms, 20 k-points, 4 steps) on 16 vCPUs (AMD EPYC), summing to 2.5 min.", "r²SCAN single point, 7 runs: from 19 s (12 atoms, 1,008 k-points) to 52 s (24 atoms, 112 k-points, cell with vacuum) on 16 vCPUs (AMD EPYC), summing to 3.7 min.", "Together these used 3.1 vCPU-hours.", "These runs were for 4 cuts of its faces together."]}}